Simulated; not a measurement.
{"formula": "YAl3N4", "space_group": "Cm", "property": "a dopant's or impurity's charge states, levels and formation energy", "of": {"defect": "Pt on Y's site"}, "series": ["Guests on Y's site in YAl3N4 (Cm)", "Pt on Y's site in different crystals"], "results": {"r²SCAN": {"method": {"name": "r²SCAN supercell at one k-point, searched from several starting structures in PBEsol, corrected for its size, and set against HSE06's band edges, with the energies of the states that are stable or nearly so from a larger supercell of 144 atoms", "program": "VASP 6.6.1 for the supercells and the alignment of the band edges, and our DFT code for the host's permittivities, gap in HSE06 and competing phases, with our own scripts for the search, the relaxations and the size correction", "known_error": "As it's run here, against 33 measured levels of 4d and 5d metals on a site (21 in Si or Ge), this method was 0.18 eV off on average, or 14% of the gap (35% at worst), and mostly too high, where guessing mid-gap is 26% off. Any that it didn't find in the gap (5) count as at its edge. That passed our mark. The tests of the method as it's run here weren't blind: the calculation, and our rules for which values count, were refined after results on those cases had been seen, though nothing was fitted to them. Formation energies were checked only for 8 interstitial 3d metals in Si, and were 0.43 eV (16%) from measured ones on average, and mostly too low.", "formation_energies": "They are VASP's, all lowered by 0.03 eV, which is our DFT code's difference from it on single points at a charge of 0, each with its own elements. That is because VASP's PAW files here are lighter."}, "values": {"host_band_gap_in_HSE06_eV": 3.71, "stable_charges": [3, 2, 1, 0, -1, -2], "transition_levels": [{"charges": "+3/+2", "above_valence_band_eV": 0.07, "below_conduction_band_eV": 3.64}, {"charges": "+2/+1", "above_valence_band_eV": 0.77, "below_conduction_band_eV": 2.94}, {"charges": "+1/0", "above_valence_band_eV": 1.56, "below_conduction_band_eV": 2.15}, {"charges": "0/-1", "above_valence_band_eV": 2.19, "below_conduction_band_eV": 1.52}, {"charges": "-1/-2", "above_valence_band_eV": 2.99, "below_conduction_band_eV": 0.72}], "formation_energy_with_fermi_level_at_valence_band_top_eV": {"+3": 0.58, "+2": 0.65, "+1": 1.41, "0": 2.97, "-1": 5.16, "-2": 8.15, "-3": 11.89}, "formation_energy_with_fermi_level_in_mid_gap_eV": 2.97, "growth_for_these_energies": {"favours_the_defect": "most", "chemical_potentials_from_elements_at_0_K_eV": {"Pt": -0.45, "Y": -2.89}, "in_equilibrium_with": ["the phases into which the crystal would decompose, in its place", "N₂ gas at 1000 K and 1 bar", "solid YPt₃ from the Materials Project", "solid YN from the Materials Project"]}, "unpaired_electrons": {"+3": 0, "+2": 1, "+1": 0, "0": 1, "-1": 0, "-2": 1}, "capture_of_a_carrier": {"charge_before": 1, "captures": "electron", "zero_phonon_line_eV": 2.15, "relaxation_energy_eV": 0.74, "mean_phonon_energy_meV": 61, "huang_rhys_factor": null, "classical_barrier_to_nonradiative_capture_eV": 0.68, "emission_peak_if_radiative_eV": 1.42, "emission_width_at_300_K_eV": 0.55}}, "bader_charges": {"method": "Bader's partition of r²SCAN's density in our DFT code, on VASP's structures and spins, in units of e. They are usually much smaller than formal charges.", "by_the_cell's_charge": {"+3": {"guest": 1.03, "atom_that_it_replaces": 1.93, "nearest_neighbours": [{"element": "N", "count": 4, "mean_charge": -1.63, "in_the_perfect_crystal": -2.27}]}, "+2": {"guest": 0.89, "atom_that_it_replaces": 1.93, "nearest_neighbours": [{"element": "N", "count": 4, "mean_charge": -1.74, "in_the_perfect_crystal": -2.27}]}, "+1": {"guest": 0.73, "atom_that_it_replaces": 1.93, "nearest_neighbours": [{"element": "N", "count": 4, "mean_charge": -1.85, "in_the_perfect_crystal": -2.27}]}, "0": {"guest": 0.45, "atom_that_it_replaces": 1.93, "nearest_neighbours": [{"element": "N", "count": 4, "mean_charge": -1.94, "in_the_perfect_crystal": -2.27}]}, "−1": {"guest": 0.17, "atom_that_it_replaces": 1.93, "nearest_neighbours": [{"element": "N", "count": 3, "mean_charge": -1.94, "in_the_perfect_crystal": -2.24}]}, "−2": {"guest": -0.18, "atom_that_it_replaces": 1.93, "nearest_neighbours": [{"element": "N", "count": 3, "mean_charge": -2.04, "in_the_perfect_crystal": -2.24}]}}}, "second_code": {"method": "Our DFT code repeated the stable states in r²SCAN as single points on VASP's structures and spins, with its own PAW files and its own energies of the elements. It then searched each for a lower electronic state, with the spin free and the atoms held. The structures, the band edges, any change in a larger supercell and any hydrogen-like estimate are taken from the first calculation, so those aren't checked.", "levels_above_valence_band": {"(+3/+2)": {"VASP_eV": 0.07, "dft_eV": 0.11, "difference_as_percent_of_the_gap": 1.1}, "(+2/+1)": {"VASP_eV": 0.77, "dft_eV": 0.8, "difference_as_percent_of_the_gap": 0.8}, "(+1/0)": {"VASP_eV": 1.56, "dft_eV": 1.57, "difference_as_percent_of_the_gap": 0.5}, "(0/−1)": {"VASP_eV": 2.19, "dft_eV": 2.17, "difference_as_percent_of_the_gap": -0.3}, "(−1/−2)": {"VASP_eV": 2.99, "dft_eV": 3.01, "difference_as_percent_of_the_gap": 0.4}}, "formation_energy_from_the_elements_in_mid_gap": {"VASP_eV": 5.44, "dft_eV": 5.41, "difference_as_percent": -0.5}, "search_by_charge": {"+3": "It found no state more than 0.05 eV lower.", "+2": "It found no state more than 0.05 eV lower.", "+1": "It found no state more than 0.05 eV lower.", "0": "It found no state more than 0.05 eV lower.", "−1": "It found no state more than 0.05 eV lower.", "−2": "It found no state more than 0.05 eV lower."}}, "g0w0": {"method": "Our DFT code ran G₀W₀ from r²SCAN, without spin–orbit coupling, on the host's own cell, with a k-mesh of 4×3×4, and on the defect's closed shells, with the supercell's 72 sites and one k-point. A closed shell's quasiparticle gives the level with the atoms held, and our own code corrects that for the cell's size, taking its charge as a point. VASP's energy of the relaxation that follows is added where an electron leaves, and subtracted where one arrives. A level that takes several electrons at once is the mean of its steps. These levels weren't converged in the cell's size or checked against measurements, and a d or f level can depend strongly on the functional from which G₀W₀ starts.", "host's_gap_eV": 4.09, "levels": {"(+3/+2)": {"r²SCAN's_level_as_percent_of_HSE06's_gap": 2, "G₀W₀'s_level_above_its_valence_band_eV": -0.12, "as_percent_of_its_gap": -3, "steps": [{"from_charge": 3, "to_charge": 2, "G₀W₀'s_level_with_the_atoms_held_eV": 0.31, "r²SCAN's_relaxation_energy_eV": 0.45, "change_in_a_larger_supercell_eV": 0.02}]}, "(+2/+1)": {"r²SCAN's_level_as_percent_of_HSE06's_gap": 21, "G₀W₀'s_level_above_its_valence_band_eV": 0.67, "as_percent_of_its_gap": 16, "steps": [{"from_charge": 1, "to_charge": 2, "G₀W₀'s_level_with_the_atoms_held_eV": 0.32, "r²SCAN's_relaxation_energy_eV": 0.41, "change_in_a_larger_supercell_eV": -0.06}]}, "(+1/0)": {"r²SCAN's_level_as_percent_of_HSE06's_gap": 42, "G₀W₀'s_level_above_its_valence_band_eV": 1.46, "as_percent_of_its_gap": 36, "steps": [{"from_charge": 1, "to_charge": 0, "G₀W₀'s_level_with_the_atoms_held_eV": 2.25, "r²SCAN's_relaxation_energy_eV": 0.74, "change_in_a_larger_supercell_eV": -0.05}]}, "(0/−1)": {"r²SCAN's_level_as_percent_of_HSE06's_gap": 59, "G₀W₀'s_level_above_its_valence_band_eV": 2.15, "as_percent_of_its_gap": 52, "steps": [{"from_charge": -1, "to_charge": 0, "G₀W₀'s_level_with_the_atoms_held_eV": 1.61, "r²SCAN's_relaxation_energy_eV": 0.59, "change_in_a_larger_supercell_eV": -0.05}]}, "(−1/−2)": {"r²SCAN's_level_as_percent_of_HSE06's_gap": 81, "G₀W₀'s_level_above_its_valence_band_eV": 3.04, "as_percent_of_its_gap": 74, "steps": [{"from_charge": -1, "to_charge": -2, "G₀W₀'s_level_with_the_atoms_held_eV": 3.63, "r²SCAN's_relaxation_energy_eV": 0.57, "change_in_a_larger_supercell_eV": -0.03}]}}}}, "HSE06": {"method": {"name": "HSE06 supercell at one k-point, with the atoms relaxed from where r²SCAN left them after a search in PBEsol, and from its own state with a further hole, and corrected for its size, with r²SCAN's changes of energy in a larger supercell of 144 atoms", "program": "Our DFT code, after the semilocal runs in VASP 6.6.1, with our own scripts for the search, the relaxations and the size correction", "known_error": "As it's run here, against 33 measured levels of 4d and 5d metals on a site (21 in Si or Ge), this method was 0.12 eV off on average, or 10% of the gap (32% at worst), and mostly too high, where guessing mid-gap is 26% off. Any that it didn't find in the gap (6) count as at its edge. That passed our mark. The tests of the method as it's run here weren't blind: the calculation, and our rules for which values count, were refined after results on those cases had been seen, though nothing was fitted to them."}, "values": {"host_band_gap_eV": 3.73, "stable_charges": [2, 1, 0, -1, -2, -3], "transition_levels": [{"charges": "+2/+1", "above_valence_band_eV": 0.51, "below_conduction_band_eV": 3.22}, {"charges": "+1/0", "above_valence_band_eV": 1.42, "below_conduction_band_eV": 2.31}, {"charges": "0/-1", "above_valence_band_eV": 2.03, "below_conduction_band_eV": 1.7}, {"charges": "-1/-2", "above_valence_band_eV": 2.94, "below_conduction_band_eV": 0.79}, {"charges": "-2/-3", "above_valence_band_eV": 3.67, "below_conduction_band_eV": 0.06}], "capture_of_a_carrier": {"charge_before": -1, "captures": "hole", "zero_phonon_line_eV": 2.03, "relaxation_energy_eV": 0.62, "mean_phonon_energy_meV": 59, "huang_rhys_factor": 10.5, "classical_barrier_to_nonradiative_capture_eV": 0.81, "emission_peak_if_radiative_eV": 1.42, "emission_width_at_300_K_eV": 0.5}}}, "DD-RSH-CAM": {"method": {"name": "DD-RSH-CAM supercell at one k-point, with the atoms relaxed from where r²SCAN left them after a search in PBEsol, and from its own state with a further hole, and corrected for its size, with r²SCAN's changes of energy in a larger supercell of 144 atoms", "program": "Our DFT code, after the semilocal runs in VASP 6.6.1, with our own scripts for the search, the relaxations and the size correction", "known_error": "As it's run here, against 31 measured levels of 4d and 5d metals on a site (21 in Si or Ge), this method was 0.17 eV off on average, or 13% of the gap (32% at worst), and mostly too high, where guessing mid-gap is 25% off. Any that it didn't find in the gap (6) count as at its edge. That passed our mark. It gave no value for 2 more. The tests of the method as it's run here weren't blind: the calculation, and our rules for which values count, were refined after results on those cases had been seen, though nothing was fitted to them."}, "values": {"host_band_gap_eV": 4.26, "stable_charges": [3, 2, 1, 0, -1, -2, -3], "transition_levels": [{"charges": "+3/+2", "above_valence_band_eV": 0.12, "below_conduction_band_eV": 4.14}, {"charges": "+2/+1", "above_valence_band_eV": 0.9, "below_conduction_band_eV": 3.36}, {"charges": "+1/0", "above_valence_band_eV": 1.76, "below_conduction_band_eV": 2.49}, {"charges": "0/-1", "above_valence_band_eV": 2.49, "below_conduction_band_eV": 1.77}, {"charges": "-1/-2", "above_valence_band_eV": 3.36, "below_conduction_band_eV": 0.9}, {"charges": "-2/-3", "above_valence_band_eV": 4.1, "below_conduction_band_eV": 0.16}], "capture_of_a_carrier": {"charge_before": -1, "captures": "hole", "zero_phonon_line_eV": 2.49, "relaxation_energy_eV": 0.61, "mean_phonon_energy_meV": 63, "huang_rhys_factor": 9.6, "classical_barrier_to_nonradiative_capture_eV": 1.44, "emission_peak_if_radiative_eV": 1.88, "emission_width_at_300_K_eV": 0.51}}}}, "agreement": "The functionals r²SCAN, HSE06 and DD-RSH-CAM agree that this defect can turn positive (a donor level) or negative (an acceptor level), but not on its charges: in r²SCAN it is stable at a charge of +3, +2, +1, 0, −1 and −2; in HSE06 at +2, +1, 0, −1, −2 and −3; in DD-RSH-CAM at +3, +2, +1, 0, −1, −2 and −3. A level counts here however deep it is, and needn't dope the crystal. Of the levels that can be compared, (+2/+1) differs most: r²SCAN, HSE06 and DD-RSH-CAM put it 21%, 14% and 21% of the way up their gaps, and differ by 7% of the gap. These results aren't independent: the hybrids start from r²SCAN's structures and spins, from each other's, or from their own with a further hole, and try no other charge, and r²SCAN takes HSE06's band edges.", "formation_energy_from_the_elements_in_mid_gap": {"about": "The guest comes from its element at 0 K, and any atom that it replaces returns to its own, so no compound limits their chemical potentials. The Fermi level is in the middle of HSE06's gap, and each method has its own lowest charge there. The elements have r²SCAN's structures and magnetic orders in each method, but for weak moments and moves worth under 0.05 eV, and any change that r²SCAN found in a larger supercell is added in each, unless the notes on HSE06 say otherwise. Unless it's noted otherwise, the r²SCAN and rev-vdW-DF2 values are VASP's, shifted by our DFT code's difference from it on single points in r²SCAN. The HSE06 value comes from the same code and supercells as its levels, with no dispersion forces. The rev-vdW-DF2 value comes from single points in VASP on r²SCAN's structures and spins, at each charge within 0.5 eV of the lowest in r²SCAN. HSE06's and rev-vdW-DF2's formation energies haven't been checked against measurements. HSE06's value rests on elemental Pt and Y, and a hybrid is poorly suited to a metal with partly filled d bands.", "r²SCAN": {"program": "VASP, shifted towards our DFT code", "charge": 0, "energy_eV": 5.41}, "HSE06": {"program": "our DFT code", "charge": 0, "energy_eV": 5.4, "by_charge_with_fermi_level_at_valence_band_top_eV": {"+2": 3.47, "+1": 3.98, "0": 5.4, "−1": 7.43, "−2": 10.38, "−3": 14.05}}, "rev-vdW-DF2": {"program": "VASP, shifted towards our DFT code", "charge": 0, "energy_eV": 5.18}, "agreement": {"on_the_sign": "they agree", "spread_eV": 0.23, "spread_as_percent_of_the_mean_size": 4}}, "explaining_quantities": {"about": "These are for the first supercell, and the charges that came out stable, except those whose energy is only an estimate. Each functional relaxes from the last one's structure, and stops once it's predicted to gain under 8 meV more (16 in r²SCAN, after its first step), so distances may be a few hundredths of an Å off its own minimum, or still the last one's. One k-point can split bonds that should be equal, by as much as 6% for a soft centre in a narrow gap, and so a splitting of that size doesn't show a real distortion. A guest's move off its site may be false too. Orbitals are Kohn–Sham ones at the supercell's one k-point, which misses the band edges, and count from that functional's own valence-band top with no correction for the cell's charge, so they aren't transition levels. The nearest atoms needn't all be bonded.", "host_band_edges_on_r²SCAN's_structure_with_the_mean_potentials_aligned": {"r²SCAN": {"valence_band_top_eV": 0.0, "conduction_band_bottom_eV": 2.99}, "HSE06": {"valence_band_top_eV": -0.67, "conduction_band_bottom_eV": 3.04}}, "host_static_permittivity_in_r²SCAN_principal_values": [9.7, 9.8, 11.6], "r²SCAN": {"moments_and_shares": "within VASP's atomic spheres", "nearest_atoms_of_the_replaced_atom_Å": {"N": [2.13, 2.13, 2.2, 2.21]}, "by_charge": {"+3": {"nearest_atoms_Å": {"N": [1.89, 1.89, 2.01, 2.07]}, "guest_off_its_site_Å": 0.1, "largest_move_of_a_host_atom_Å": 0.26, "the_cell's_moment_μB": 0, "highest_filled_orbital": {"eV": -0.12, "percent_on_the_guest": 3}, "lowest_empty_orbital": {"eV": 0.3, "percent_on_the_guest": 35}}, "+2": {"nearest_atoms_Å": {"N": [1.94, 1.95, 2.03, 2.06]}, "guest_off_its_site_Å": 0.06, "largest_move_of_a_host_atom_Å": 0.26, "the_cell's_moment_μB": 1, "moment_on_the_guest_μB": 0.32, "highest_filled_orbital": {"eV": 0.12, "percent_on_the_guest": 34}, "lowest_empty_orbital": {"eV": 0.75, "percent_on_the_guest": 39}}, "+1": {"no_atom_moved_in_this_functional": true, "nearest_atoms_Å": {"N": [2.0, 2.0, 2.04, 2.07]}, "guest_off_its_site_Å": 0.09, "largest_move_of_a_host_atom_Å": 0.3, "the_cell's_moment_μB": 0, "highest_filled_orbital": {"eV": 0.57, "percent_on_the_guest": 40}, "lowest_empty_orbital": {"eV": 1.44, "percent_on_the_guest": 51}}, "0": {"nearest_atoms_Å": {"N": [1.99, 2.02, 2.02, 2.39]}, "guest_off_its_site_Å": 0.42, "largest_move_of_a_host_atom_Å": 0.28, "the_cell's_moment_μB": 1, "moment_on_the_guest_μB": 0.37, "highest_filled_orbital": {"eV": 0.78, "percent_on_the_guest": 42}, "lowest_empty_orbital": {"eV": 1.75, "percent_on_the_guest": 50}}, "-1": {"nearest_atoms_Å": {"N": [1.97, 2.03, 2.03, 2.72]}, "guest_off_its_site_Å": 0.63, "largest_move_of_a_host_atom_Å": 0.28, "the_cell's_moment_μB": 0, "highest_filled_orbital": {"eV": 1.18, "percent_on_the_guest": 40}, "lowest_empty_orbital": {"eV": 2.03, "percent_on_the_guest": 47}}, "-2": {"nearest_atoms_Å": {"N": [2.03, 2.1, 2.11, 2.73]}, "guest_off_its_site_Å": 0.65, "largest_move_of_a_host_atom_Å": 0.24, "the_cell's_moment_μB": 1, "moment_on_the_guest_μB": 0.37, "highest_filled_orbital": {"eV": 1.69, "percent_on_the_guest": 45}, "lowest_empty_orbital": {"eV": 2.47, "percent_on_the_guest": 50}}}}, "HSE06": {"moments_and_shares": "Hirshfeld's and Voronoi's, in our DFT code", "nearest_atoms_of_the_replaced_atom_Å": {"N": [2.12, 2.12, 2.19, 2.21]}, "by_charge": {"+2": {"nearest_atoms_Å": {"N": [1.92, 1.92, 1.99, 2.03]}, "guest_off_its_site_Å": 0.06, "largest_move_of_a_host_atom_Å": 0.27, "the_cell's_moment_μB": 1, "moment_on_the_guest_μB": 0.35, "highest_filled_orbital": {"eV": 0.13, "percent_on_the_guest": 24}, "lowest_empty_orbital": {"eV": 1.61, "percent_on_the_guest": 32}}, "+1": {"nearest_atoms_Å": {"N": [1.98, 1.98, 2.02, 2.04]}, "guest_off_its_site_Å": 0.08, "largest_move_of_a_host_atom_Å": 0.29, "the_cell's_moment_μB": 0, "highest_filled_orbital": {"eV": 0.6, "percent_on_the_guest": 29}, "lowest_empty_orbital": {"eV": 2.46, "percent_on_the_guest": 38}}, "0": {"nearest_atoms_Å": {"N": [1.98, 2.0, 2.0, 2.38]}, "guest_off_its_site_Å": 0.41, "largest_move_of_a_host_atom_Å": 0.29, "the_cell's_moment_μB": 1, "moment_on_the_guest_μB": 0.4, "highest_filled_orbital": {"eV": 0.88, "percent_on_the_guest": 31}, "lowest_empty_orbital": {"eV": 2.66, "percent_on_the_guest": 36}}, "-1": {"nearest_atoms_Å": {"N": [1.96, 2.01, 2.01, 2.71]}, "guest_off_its_site_Å": 0.61, "largest_move_of_a_host_atom_Å": 0.28, "the_cell's_moment_μB": 0, "highest_filled_orbital": {"eV": 1.31, "percent_on_the_guest": 29}, "lowest_empty_orbital": {"eV": 3.06, "percent_on_the_guest": 35}}, "-2": {"nearest_atoms_Å": {"N": [2.03, 2.09, 2.09, 2.72]}, "guest_off_its_site_Å": 0.62, "largest_move_of_a_host_atom_Å": 0.23, "the_cell's_moment_μB": 1, "moment_on_the_guest_μB": 0.45, "highest_filled_orbital": {"eV": 1.92, "percent_on_the_guest": 34}, "lowest_empty_orbital": {"eV": 3.51, "percent_on_the_guest": 38}}, "-3": {"nearest_atoms_Å": {"N": [2.05, 2.09, 2.36], "Al": [2.46]}, "guest_off_its_site_Å": 0.72, "largest_move_of_a_host_atom_Å": 0.28, "the_cell's_moment_μB": 0, "highest_filled_orbital": {"eV": 1.96, "percent_on_the_guest": 36}, "lowest_empty_orbital": {"eV": 4.69, "percent_on_the_guest": 1}}}}, "DD-RSH-CAM": {"moments_and_shares": "Hirshfeld's and Voronoi's, in our DFT code", "nearest_atoms_of_the_replaced_atom_Å": {"N": [2.12, 2.12, 2.19, 2.21]}, "by_charge": {"+3": {"nearest_atoms_Å": {"N": [1.86, 1.86, 1.96, 2.02]}, "guest_off_its_site_Å": 0.09, "largest_move_of_a_host_atom_Å": 0.28, "the_cell's_moment_μB": 0, "highest_filled_orbital": {"eV": -0.12, "percent_on_the_guest": 1}, "lowest_empty_orbital": {"eV": 1.93, "percent_on_the_guest": 30}}, "+2": {"nearest_atoms_Å": {"N": [1.92, 1.92, 1.99, 2.02]}, "guest_off_its_site_Å": 0.06, "largest_move_of_a_host_atom_Å": 0.26, "the_cell's_moment_μB": 1, "moment_on_the_guest_μB": 0.37, "highest_filled_orbital": {"eV": 0.09, "percent_on_the_guest": 22}, "lowest_empty_orbital": {"eV": 2.4, "percent_on_the_guest": 32}}, "+1": {"nearest_atoms_Å": {"N": [1.98, 1.98, 2.02, 2.04]}, "guest_off_its_site_Å": 0.09, "largest_move_of_a_host_atom_Å": 0.28, "the_cell's_moment_μB": 0, "highest_filled_orbital": {"eV": 0.62, "percent_on_the_guest": 28}, "lowest_empty_orbital": {"eV": 3.23, "percent_on_the_guest": 35}}, "0": {"nearest_atoms_Å": {"N": [1.99, 2.0, 2.0, 2.42]}, "guest_off_its_site_Å": 0.41, "largest_move_of_a_host_atom_Å": 0.28, "the_cell's_moment_μB": 1, "moment_on_the_guest_μB": 0.39, "highest_filled_orbital": {"eV": 0.87, "percent_on_the_guest": 30}, "lowest_empty_orbital": {"eV": 3.5, "percent_on_the_guest": 34}}, "-1": {"nearest_atoms_Å": {"N": [1.97, 2.0, 2.0, 2.74]}, "guest_off_its_site_Å": 0.61, "largest_move_of_a_host_atom_Å": 0.27, "the_cell's_moment_μB": 0, "highest_filled_orbital": {"eV": 1.37, "percent_on_the_guest": 28}, "lowest_empty_orbital": {"eV": 3.84, "percent_on_the_guest": 35}}, "-2": {"nearest_atoms_Å": {"N": [2.03, 2.1, 2.1, 2.74]}, "guest_off_its_site_Å": 0.62, "largest_move_of_a_host_atom_Å": 0.22, "the_cell's_moment_μB": 1, "moment_on_the_guest_μB": 0.5, "highest_filled_orbital": {"eV": 1.92, "percent_on_the_guest": 33}, "lowest_empty_orbital": {"eV": 4.38, "percent_on_the_guest": 39}}, "-3": {"nearest_atoms_Å": {"N": [2.04, 2.09, 2.4], "Al": [2.44]}, "guest_off_its_site_Å": 0.75, "largest_move_of_a_host_atom_Å": 0.28, "the_cell's_moment_μB": 0, "highest_filled_orbital": {"eV": 2.01, "percent_on_the_guest": 32}, "lowest_empty_orbital": {"eV": 5.31, "percent_on_the_guest": 1}}}}}, "structure": {"host": {"relaxed_in": "r²SCAN", "relaxed_by": "our DFT code", "cell": {"a": 11.845, "b": 3.271, "c": 5.736, "beta": 118.34}, "sites": [["Y", "2a", 0, 0, 0], ["Al", "2a", 0.2359, 0, 0.8852], ["Al", "2a", 0.4979, 0, 0.4855], ["Al", "2a", 0.7508, 0, 0.414], ["N", "2a", 0.053, 0, 0.6809], ["N", "2a", 0.3036, 0, 0.2896], ["N", "2a", 0.5731, 0, 0.2669], ["N", "2a", 0.7878, 0, 0.784]], "starting_structure": "an ordered model of a disordered alloy, made by putting other elements into a structure from the Materials Project or the Crystallography Open Database and relaxing it with the learned potential PET-OMat"}, "defect_in_r²SCAN": {"supercell_vectors_Å": [[0.0, -9.812, 0.0], [9.133, 0.0, 5.029], [-8.634, -4.906, 5.067]], "the_16_nearest_atoms_from_the_guest_by_charge_Å": {"+3": [["N", 0.06, -1.38, 1.28], ["N", 0.05, 1.39, 1.28], ["N", 1.25, 0.0, -1.57], ["N", -1.76, 0.01, -1.1], ["Al", 3.05, 0.01, -0.59], ["N", 2.81, 0.01, 1.41], ["Al", 1.88, -1.59, 2.03], ["Al", 1.88, 1.6, 2.04], ["Y", -0.07, -3.2, -0.04], ["Y", -0.07, 3.22, -0.03], ["Al", -1.54, -1.59, 2.4], ["Al", -1.54, 1.6, 2.39], ["Al", -1.31, 0.0, -3.06], ["Al", -2.87, -1.68, -0.59], ["Al", -2.86, 1.69, -0.59], ["Al", 1.22, -1.7, -2.68]], "+2": [["N", 0.07, -1.37, 1.38], ["N", 0.07, 1.38, 1.38], ["N", 1.28, 0.0, -1.57], ["N", -1.76, 0.01, -1.08], ["Al", 3.05, 0.0, -0.54], ["Y", -0.04, -3.17, 0.04], ["Y", -0.04, 3.18, 0.04], ["N", 2.83, 0.01, 1.47], ["Al", 1.86, -1.57, 2.1], ["Al", 1.86, 1.57, 2.11], ["Al", -1.49, -1.57, 2.47], ["Al", -1.32, 0.0, -3.01], ["Al", -1.49, 1.58, 2.47], ["Al", -2.83, -1.67, -0.54], ["Al", -2.83, 1.68, -0.54], ["Al", 1.25, -1.68, -2.62]], "+1": [["N", 0.07, -1.34, 1.48], ["N", 0.06, 1.35, 1.47], ["N", 1.28, 0.0, -1.59], ["N", -1.76, 0.01, -1.08], ["Al", 3.02, 0.01, -0.5], ["Y", -0.04, -3.11, 0.11], ["Y", -0.04, 3.12, 0.11], ["N", 2.83, 0.01, 1.54], ["Al", 1.82, -1.54, 2.18], ["Al", 1.82, 1.55, 2.18], ["Al", -1.33, 0.0, -2.97], ["Al", -2.81, -1.64, -0.49], ["Al", -2.81, 1.65, -0.49], ["Al", -1.46, 1.55, 2.54], ["Al", -1.46, -1.55, 2.54], ["Al", 1.24, -1.67, -2.57]], "0": [["N", -1.52, 0.0, -1.29], ["N", 0.63, -1.37, 1.35], ["N", 0.63, 1.37, 1.35], ["N", 1.8, 0.0, -1.58], ["Al", -2.38, 1.65, -0.61], ["Al", -2.38, -1.65, -0.61], ["Al", -0.92, 1.55, 2.4], ["Al", -0.93, -1.55, 2.4], ["Y", 0.44, 3.11, 0.0], ["Y", 0.44, -3.11, 0.0], ["Al", -0.91, 0.0, -3.09], ["N", -2.71, -1.63, 1.43], ["N", -2.71, 1.63, 1.43], ["Al", 2.33, -1.54, 2.06], ["Al", 2.34, 1.54, 2.06], ["Al", 3.46, 0.0, -0.55]], "-1": [["N", -1.38, 0.0, -1.4], ["N", 0.82, -1.37, 1.24], ["N", 0.82, 1.38, 1.24], ["N", 2.06, 0.0, -1.76], ["Al", -0.75, -1.53, 2.25], ["Al", -0.75, 1.53, 2.25], ["Al", -2.2, -1.65, -0.71], ["Al", -2.2, 1.65, -0.71], ["Y", 0.63, -3.08, -0.14], ["Y", 0.63, 3.08, -0.13], ["Al", -0.7, 0.0, -3.19], ["N", -2.56, -1.64, 1.32], ["N", -2.56, 1.64, 1.33], ["N", -0.66, 0.0, 3.38], ["Al", 2.52, -1.53, 1.93], ["Al", 2.52, 1.53, 1.94]], "-2": [["N", -1.43, -0.01, -1.44], ["N", 0.86, 1.45, 1.26], ["N", 0.86, -1.46, 1.25], ["N", 2.09, 0.0, -1.76], ["Al", -2.13, 1.62, -0.72], ["Al", -2.14, -1.63, -0.72], ["Al", -0.71, 1.52, 2.23], ["Al", -0.71, -1.53, 2.23], ["Y", 0.63, 3.06, -0.14], ["Y", 0.64, -3.07, -0.14], ["Al", -0.7, -0.01, -3.17], ["N", -2.55, -1.65, 1.34], ["N", -2.55, 1.64, 1.34], ["N", -0.61, 0.0, 3.37], ["Al", 2.54, 1.54, 1.94], ["Al", 2.54, -1.55, 1.94]]}}}, "notes": {"on all the methods": ["Charges from +3 to −3 were calculated, in a supercell of 72 atoms whose images lie 9.8 Å apart. There, at one mean-value k-point, away from Γ, VASP relaxed 118 defect structures with PBEsol, and then, with r²SCAN, the best at each charge that the defect held. A relaxation stops, often at its first step in the second functional, once it is predicted to gain under 4 meV more in the first or 8 meV in the second (16 after its first step), and that gain is counted. One that runs out of steps may have up to 50 meV left. The size correction (after Kumagai and Oba) uses a static permittivity of 9.7 to 11.6 by axis. Of the structures in PBEsol, 60 began from random distortions, at charges of +3, +2, +1, 0, −1, −2 and −3. Where PBEsol left other forms near the best there, the lowest few were relaxed in r²SCAN too. Last, ten in PBEsol began from the best structure of a nearby charge. That stage, with its finds carried to nearby charges, lowered the first supercell's own state by 0.09 eV at −3.", "Only the nearest neighbours are listed, so longer bonds may be left out.", "Every value leaves out spin–orbit coupling, which in r²SCAN hardly changes the host's gap. It is strong in the 5d shell of Pt, so any level or spin that involves that shell is less sure.", "The host was relaxed with its symmetry kept. On a coarser k-mesh that both codes took, VASP's gap with the supercell's PAW files differs from our DFT code's in HSE06 by −0.021 eV (−0.6%), and in DD-RSH-CAM by −0.032 eV (−0.8%).", "DD-RSH-CAM's share of exact exchange comes from the electronic permittivity in r²SCAN, and wasn't made self-consistent. Fitted to the screening in the random-phase approximation on r²SCAN's bands, its inverse range is 1.39 Å⁻¹.", "The search can still miss a lower structure. In 91 settled defects of a random sample, twelve further random starting structures at each charge that they held lowered the least energy at some Fermi level by over 0.1 eV in 11, in r²SCAN's first supercell. The median of those falls was 0.4 eV (17% of the gap), and the largest 1.9 eV. Counting unstable charges too, 27 of 424 states fell by over 0.1 eV. This record's values include no such further random structures.", "At a charge of −3, the stage with random starts replaced the search's earlier state, for a gain of under 0.5 eV. That earlier state didn't go on to any larger supercell or hybrid, where it could be the lower. ", "To scale any error here, 0.1 eV is 2.7% of this crystal's gap in HSE06. The tests and other runs of ours that the methods' notes cite mostly used earlier builds of the programs."], "on r²SCAN": ["Aligned by the mean electrostatic potential, HSE06's valence-band top lies 0.67 eV below r²SCAN's, and its conduction-band bottom 0.05 eV above r²SCAN's, whose gap is 2.99 eV with the supercell's settings. Unless it is said below, a deep level stays put while those edges move, so its depth changes by that edge's shift.", "With r²SCAN, VASP also relaxed the states that are stable or nearly so in a larger supercell, of 144 atoms whose images lie 12.4 Å apart, and corrected them likewise. That changed their energies by −0.11 eV at +3, −0.08 eV at +2, −0.14 eV at +1, −0.19 eV at 0, −0.25 eV at −1, −0.28 eV at −2 and −0.21 eV at −3. The results include those changes, while the structures and the relaxation that follows a capture are the first cell's. Any other charge takes the change of the nearest one that was repeated. Counting from the valence-band top, the first cell alone gave (+3/+2) at 0.05 eV; (+2/+1) at 0.82 eV; (+1/0) at 1.61 eV; (0/−1) at 2.24 eV; (−1/−2) at 3.02 eV; (−2/−3) at 3.68 eV. A still larger cell might move the formation energy by up to as much again, either way.", "At a charge of +1, it has 4 N at 2.00 to 2.07 Å, where Y had 4 N at 2.12 to 2.21 Å. At a charge of 0, with one unpaired electron and 80% of the atoms' spin on one Pt and one N, it has 4 N at 1.99 to 2.39 Å, where Y had 4 N at 2.12 to 2.21 Å, and lies 0.4 Å off the site. At a charge of +2, with one unpaired electron and 71% of the atoms' spin on one Pt and two N, it has 4 N at 1.94 to 2.06 Å, where Y had 4 N at 2.12 to 2.21 Å. At a charge of +3, it has 4 N at 1.89 to 2.07 Å, where Y had 4 N at 2.12 to 2.21 Å. At a charge of −1, it has 3 N at 1.97 to 2.03 Å, where Y had 4 N at 2.12 to 2.21 Å (of which 1 N is now 2.72 Å away), and lies 0.6 Å off the site.", "These energies put the crystal 276 meV per atom above its competing phases of other formulas, so it is taken as level with them, which narrows the chemical potentials' range or fixes them.", "At a charge of +1 the defect can capture an electron from the conduction-band bottom, which frees 2.15 eV. The atoms then move, by 6.8 amu^½ Å in mass-weighted distance, and give 0.74 eV to phonons, so the emission peaks at 1.42 eV. Of that relaxation, 0.20 eV is the correction for the cell's size, mostly for the ions' polarisation beyond it. The motion and its forces are only those within the cell. By the forces that set off that motion, the phonons' mean energy is 61 meV. That makes the band 0.50 eV wide at half its height in the cold, and 0.55 eV at 300 K. The two states' parabolas cross 0.68 eV up, which is the classical barrier to capture without light. Any error in HSE06's gap passes into these energies. Stiff modes rule the phonons' mean energy, and far softer ones the atoms' motion, so that Huang–Rhys factor can't be trusted. This isn't the light of a transition within Pt's own d or f shells, which wasn't calculated. In our tests of an earlier version of this method in GaN, emission peaks were 0.15 to 0.9 eV too low, or 4 to 26% of its gap.", "Where Pt has a partly filled d or f shell, its levels are less sure, since r²SCAN misplaces such a shell. That near the valence-band top, and at so high a charge, (+3/+2) may not lie in the gap at all, given the error of the correction for the cell's size.", "N₂ is taken as no richer than at 1000 K and 1 bar, and all else is at 0 K. No growth is in equilibrium with so unstable a crystal. ", "The size correction reaches 1.8 eV in the first supercell, so the energy at a charge of +3 and −3 is less sure. The level (+3/+2) lies inside r²SCAN's own valence band, and would leave the gap if it moved with that edge to HSE06's. By this method, the last hole at a charge of +3 is bound hardly more deeply, if at all, than one that traps itself in the perfect crystal, which gains perhaps 0.18 eV with its self-interaction avoided. So it may belong or pass to the host, and that charge may not be stable. Its structure at a charge of −2 isn't described here, and may differ by bonds that are broken or made. HSE06 often makes so wide a gap too narrow, by a few tenths of an eV or, in the widest, by over 2 eV, so levels may lie further from one edge or both than is given, and one just inside the true gap may be missed. The edges' error also passes into the formation energies of charged states, and of those with a shallow or localised carrier.", "The chemical potentials rest on energies at 0 K in r²SCAN, by our DFT code, of the elements, the host and any competing phases, each relaxed within its symmetry and searched for lower magnetic states in small cells. Those phases were picked from lists of known and predicted crystals by earlier calculations and learned potentials' estimates, so one may have been missed. Unmeasured cells that seem to be only the host with a little of the guest weren't counted."], "on HSE06": ["Our DFT code then relaxed the perfect cell and eleven of the defect's structures in HSE06, on the same lattice. The perfect cell's atoms moved by up to 0.01 Å, which gained 0.02 eV, and the defect's structures were given the same moves beforehand. The valence-band top and the gap of 3.73 eV are HSE06's by our DFT code for the crystal's own cell, whose atoms were relaxed likewise, but on a k-mesh and with its symmetry kept. That widened the gap by 0.02 eV.", "At each structure's end our DFT code searched for a lower electronic state, with the net spin free. The atoms were held in that search, so it can miss a state that is lower only once they have moved. For the states that count it found none more than 0.03 eV lower.", "At a charge of +1 the defect was also relaxed from this hybrid's state at a charge of 0, with a further hole put on another N nearby, which gave no clearly lower state with that hole trapped.", "With r²SCAN, VASP also relaxed the states that are stable or nearly so in a larger supercell, of 144 atoms whose images lie 12.4 Å apart, and corrected them likewise. That changed their energies by −0.11 eV at +3, −0.08 eV at +2, −0.14 eV at +1, −0.19 eV at 0, −0.25 eV at −1, −0.28 eV at −2 and −0.21 eV at −3. HSE06 wasn't run in that cell, and its energies at those charges are given the same changes. Any other charge takes the change of the nearest one that was repeated.", "As the Fermi level rises through the gap, the defect's charge goes from +2 to +1, then 0, then −1, then −2, then −3. (+2/+1) lies 0.51 eV above the valence-band top and 3.22 eV below the conduction-band bottom. (+1/0) lies 1.42 eV above the valence-band top and 2.31 eV below the conduction-band bottom. (0/−1) lies 2.03 eV above the valence-band top and 1.70 eV below the conduction-band bottom. (−1/−2) lies 2.94 eV above the valence-band top and 0.79 eV below the conduction-band bottom. (−2/−3) lies 3.67 eV above the valence-band top and 0.06 eV below the conduction-band bottom.", "Counting from the valence-band top, the study from r²SCAN's energies, in HSE06's gap of 3.71 eV on r²SCAN's structure, has (+3/+2) at 0.07 eV; (+2/+1) at 0.77 eV; (+1/0) at 1.56 eV; (0/−1) at 2.19 eV; (−1/−2) at 2.99 eV.", "At a charge of +1, it has 4 N at 1.98 to 2.04 Å, where Y had 4 N at 2.12 to 2.21 Å. At a charge of +2, with one unpaired electron and 67% of the atoms' spin on one Pt and two N, it has 4 N at 1.92 to 2.03 Å, where Y had 4 N at 2.12 to 2.21 Å. At a charge of 0, with one unpaired electron and 71% of the atoms' spin on one Pt and one N, it has 4 N at 1.98 to 2.38 Å, where Y had 4 N at 2.12 to 2.21 Å, and lies 0.4 Å off the site. At a charge of −1, it has 3 N at 1.96 to 2.01 Å, where Y had 4 N at 2.12 to 2.21 Å (of which 1 N is now 2.71 Å away), and lies 0.6 Å off the site. At a charge of −2, with one unpaired electron and 45% of the atoms' spin on one Pt, it has 3 N at 2.03 to 2.09 Å, where Y had 4 N at 2.12 to 2.21 Å (of which 1 N is now 2.72 Å away), and lies 0.6 Å off the site.", "The defect's own relaxation in HSE06 gained 0.07 eV at +3, 0.03 eV at +2, 0.02 eV at +1, 0.01 eV at 0, 0.01 eV at −1, 0.01 eV at −2 and 0.02 eV at −3.", "At a charge of −1 the defect can capture a hole from the valence-band top, which frees 2.03 eV. The atoms then move, by 3.1 amu^½ Å in mass-weighted distance, and give 0.62 eV to phonons, so the emission peaks at 1.42 eV. Of that relaxation, 0.19 eV is the correction for the cell's size, mostly for the ions' polarisation beyond it. The motion and its forces are only those within the cell. By the forces that set off that motion, the phonons' mean energy is 59 meV, and so the Huang–Rhys factor is 10. That makes the band 0.45 eV wide at half its height in the cold, and 0.50 eV at 300 K. The two states' parabolas cross 0.81 eV up, which is the classical barrier to capture without light. Any error in HSE06's gap passes into these energies. Stiff modes rule the phonons' mean energy, so the Huang–Rhys factor is a lower bound. This isn't the light of a transition within Pt's own d or f shells, which wasn't calculated. This hybrid's light, as it's calculated here, wasn't checked against measurement.", "Where Pt has a partly filled d or f shell, its levels are less sure, since its starting structures and spins come from semilocal functionals, and a hybrid too can misplace such a shell. That near the conduction-band bottom, and at so high a charge, (−2/−3) may not lie in the gap at all, given the error of the correction for the cell's size.", "HSE06 often makes so wide a gap too narrow, by a few tenths of an eV or, in the widest, by over 2 eV, so levels may lie further from one edge or both than is given, and one just inside the true gap may be missed.", "The search can miss holes that are trapped on separate anions, and the hybrid was given a further start for them only where its notes say so, on one choice of atoms. So a state with several holes may lie lower than any here, by some tenths of an eV or more, which would move or add levels on the valence band's side.", "A further hole began with its spin parallel to the others. "], "on DD-RSH-CAM": ["Our DFT code then relaxed the perfect cell and eleven of the defect's structures in DD-RSH-CAM, on the same lattice. The perfect cell's atoms moved by up to 0.01 Å, which gained 0.03 eV, and the defect's structures were given the same moves beforehand. The valence-band top and the gap of 4.26 eV are DD-RSH-CAM's by our DFT code for the crystal's own cell, whose atoms were relaxed likewise, but on a k-mesh and with its symmetry kept. That widened the gap by 0.04 eV. DD-RSH-CAM's share of exact exchange falls from 100% at short range to 20% at long range, which is the inverse of the crystal's electronic permittivity, and is half way between at 0.3 Å.", "At each structure's end our DFT code searched for a lower electronic state, with the net spin free. The atoms were held in that search, so it can miss a state that is lower only once they have moved. For the states that count it found none more than 0.03 eV lower.", "At a charge of +1 the defect was also relaxed from this hybrid's state at a charge of 0, with a further hole put on another N nearby, which gave no clearly lower state with that hole trapped.", "With r²SCAN, VASP also relaxed the states that are stable or nearly so in a larger supercell, of 144 atoms whose images lie 12.4 Å apart, and corrected them likewise. That changed their energies by −0.11 eV at +3, −0.08 eV at +2, −0.14 eV at +1, −0.19 eV at 0, −0.25 eV at −1, −0.28 eV at −2 and −0.21 eV at −3. DD-RSH-CAM wasn't run in that cell, and its energies at those charges are given the same changes. Any other charge takes the change of the nearest one that was repeated.", "As the Fermi level rises through the gap, the defect's charge goes from +3 to +2, then +1, then 0, then −1, then −2, then −3. (+3/+2) lies 0.12 eV above the valence-band top and 4.14 eV below the conduction-band bottom. (+2/+1) lies 0.90 eV above the valence-band top and 3.36 eV below the conduction-band bottom. (+1/0) lies 1.76 eV above the valence-band top and 2.49 eV below the conduction-band bottom. (0/−1) lies 2.49 eV above the valence-band top and 1.77 eV below the conduction-band bottom. (−1/−2) lies 3.36 eV above the valence-band top and 0.90 eV below the conduction-band bottom. (−2/−3) lies 4.10 eV above the valence-band top and 0.16 eV below the conduction-band bottom.", "Counting from the valence-band top, the study from r²SCAN's energies, in HSE06's gap of 3.7 eV, has (+3/+2) at 0.07 eV; (+2/+1) at 0.77 eV; (+1/0) at 1.56 eV; (0/−1) at 2.19 eV; (−1/−2) at 2.99 eV. That puts (+3/+2) 3.64 eV, (+2/+1) 2.94 eV, (+1/0) 2.15 eV, (0/−1) 1.52 eV and (−1/−2) 0.72 eV below HSE06's conduction-band bottom.", "At a charge of +1, it has 4 N at 1.98 to 2.04 Å, where Y had 4 N at 2.12 to 2.21 Å. At a charge of +2, with one unpaired electron and 66% of the atoms' spin on one Pt and two N, it has 4 N at 1.92 to 2.02 Å, where Y had 4 N at 2.12 to 2.21 Å. At a charge of 0, with one unpaired electron and 75% of the atoms' spin on one Pt and one N, it has 4 N at 1.99 to 2.42 Å, where Y had 4 N at 2.12 to 2.21 Å, and lies 0.4 Å off the site. At a charge of +3, it has 4 N at 1.86 to 2.02 Å, where Y had 4 N at 2.12 to 2.21 Å. At a charge of −1, it has 3 N at 1.97 to 2.00 Å, where Y had 4 N at 2.12 to 2.21 Å (of which 1 N is now 2.74 Å away), and lies 0.6 Å off the site.", "The defect's own relaxation in DD-RSH-CAM gained 0.11 eV at +3, 0.04 eV at +2, 0.03 eV at +1, 0.02 eV at 0, 0.03 eV at −1, 0.03 eV at −2 and 0.04 eV at −3.", "At a charge of −1 the defect can capture a hole from the valence-band top, which frees 2.49 eV. The atoms then move, by 3.0 amu^½ Å in mass-weighted distance, and give 0.61 eV to phonons, so the emission peaks at 1.88 eV. Of that relaxation, 0.20 eV is the correction for the cell's size, mostly for the ions' polarisation beyond it. The motion and its forces are only those within the cell. By the forces that set off that motion, the phonons' mean energy is 63 meV, and so the Huang–Rhys factor is 9.6. That makes the band 0.46 eV wide at half its height in the cold, and 0.51 eV at 300 K. The two states' parabolas cross 1.4 eV up, which is the classical barrier to capture without light. Any error in DD-RSH-CAM's gap passes into these energies. Stiff modes rule the phonons' mean energy, so the Huang–Rhys factor is a lower bound. This isn't the light of a transition within Pt's own d or f shells, which wasn't calculated. This hybrid's light, as it's calculated here, wasn't checked against measurement.", "Where Pt has a partly filled d or f shell, its levels are less sure, since its starting structures and spins come from semilocal functionals, and a hybrid too can misplace such a shell. That near the valence-band top, and at so high a charge, (+3/+2) may not lie in the gap at all, given the error of the correction for the cell's size. That near the conduction-band bottom, and at so high a charge, (−2/−3) may not lie in the gap at all, given the error of the correction for the cell's size.", "In the study in r²SCAN, the last hole at a charge of +3 is bound hardly more deeply, if at all, than one that traps itself in the perfect crystal, which gains perhaps 0.18 eV with its self-interaction avoided. So it may belong or pass to the host, and that charge may not be stable.", "The search can miss holes that are trapped on separate anions, and the hybrid was given a further start for them only where its notes say so, on one choice of atoms. So a state with several holes may lie lower than any here, by some tenths of an eV or more, which would move or add levels on the valence band's side.", "A further hole began with its spin parallel to the others. "]}, "run_times": ["HSE06 single point, with a search for lower states, in our DFT code, 2 runs (72 atoms): 175 to 217 s each on 8 vCPUs (AMD EPYC).", "HSE06 relaxation, with a search for lower states, in our DFT code, 12 runs (72 atoms): 117 to 2,863 s each on 8 vCPUs (AMD EPYC, Intel Xeon).", "HSE06 band edges of the host in our DFT code (8 atoms): 15 s on 16 vCPUs (AMD EPYC).", "HSE06 relaxation of the host's own cell in our DFT code (8 atoms): 34 s on 8 vCPUs (AMD EPYC).", "HSE06 band edges of the host in our DFT code (8 atoms): 35 s on 8 vCPUs (Intel Xeon).", "DD-RSH-CAM single point, with a search for lower states, in our DFT code, 2 runs (72 atoms): 261 to 484 s each on 8 vCPUs (AMD EPYC).", "DD-RSH-CAM relaxation, with a search for lower states, in our DFT code, 12 runs (72 atoms): 179 to 2,211 s each on 8 vCPUs (AMD EPYC, Intel Xeon).", "DD-RSH-CAM band edges of the host in our DFT code (8 atoms): 25 s on 16 vCPUs (AMD EPYC).", "DD-RSH-CAM relaxation of the host's own cell in our DFT code (8 atoms): 42 s on 8 vCPUs (AMD EPYC).", "DD-RSH-CAM band edges of the host in our DFT code (8 atoms): 39 s on 8 vCPUs (AMD EPYC).", "HSE06 single point of a reference in our DFT code, 2 runs (1 to 2 atoms): 16 to 66 s each on 8 vCPUs (AMD EPYC, Intel Xeon).", "r²SCAN single point, with a search for lower states, in our DFT code, 7 runs (72 atoms): 48 to 154 s each on 8 vCPUs (AMD EPYC, Intel Xeon).", "r²SCAN single point of a reference in our DFT code, 2 runs (1 to 2 atoms): 3 to 7 s each on 8 vCPUs (AMD EPYC).", "G₀W₀ of the host in our DFT code (8 atoms): 16 s on 16 vCPUs (AMD EPYC).", "G₀W₀ of a doped supercell in our DFT code, 3 runs (72 atoms): 35 to 39 s each on 16 vCPUs (AMD EPYC)."]}